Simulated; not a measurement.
{"formula": "MgO", "space_group": "Fm-3m", "property": "a dopant's or impurity's charge states, levels and formation energy", "of": {"defect": "Zr on Mg's site"}, "series": ["Guests on Mg's site in MgO (Fm-3m)", "Zr on Mg's site in different crystals"], "results": {"r²SCAN": {"method": {"name": "r²SCAN supercell at one k-point, searched from several starting structures in PBEsol, corrected for its size, and set against HSE06's band edges, with the energies of the states that are stable or nearly so from a larger supercell of 160 atoms", "program": "VASP 6.6.1 for the supercells and the alignment of the band edges, and our DFT code for the host's permittivities, gap in HSE06 and competing phases, with our own scripts for the search, the relaxations and the size correction", "known_error": "As it's run here, against 33 measured levels of 4d and 5d metals on a site (21 in Si or Ge), this method was 0.18 eV off on average, or 14% of the gap (35% at worst), and mostly too high, where guessing mid-gap is 26% off. Any that it didn't find in the gap (5) count as at its edge. That passed our mark. The tests of the method as it's run here weren't blind: the calculation, and our rules for which values count, were refined after results on those cases had been seen, though nothing was fitted to them. Formation energies were checked only for 8 interstitial 3d metals in Si, and were 0.43 eV (16%) from measured ones on average, and mostly too low.", "formation_energies": "They are VASP's, all lowered by 0.11 eV, which is our DFT code's difference from it on single points at a charge of +2, each with its own elements. That is because VASP's PAW files here are lighter."}, "values": {"host_band_gap_in_HSE06_eV": 6.54, "stable_charges": [2, 1, 0], "transition_levels": [{"charges": "+2/+1", "above_valence_band_eV": 4.95, "below_conduction_band_eV": 1.59}, {"charges": "+1/0", "above_valence_band_eV": 5.89, "below_conduction_band_eV": 0.65}], "formation_energy_with_fermi_level_at_valence_band_top_eV": {"+2": -6.98, "+1": -2.03, "0": 3.86, "-1": 10.61}, "formation_energy_with_fermi_level_in_mid_gap_eV": -0.44, "growth_for_these_energies": {"favours_the_defect": "most", "chemical_potentials_from_elements_at_0_K_eV": {"Zr": -0.15, "Mg": -0.27}, "in_equilibrium_with": ["solid ZrO (structure by analogy)"]}, "unpaired_electrons": {"+2": 0, "+1": 1, "0": 2}}, "bader_charges": {"method": "Bader's partition of r²SCAN's density in our DFT code, on VASP's structures and spins, in units of e. They are usually much smaller than formal charges.", "by_the_cell's_charge": {"+2": {"guest": 2.6, "atom_that_it_replaces": 1.74, "nearest_neighbours": [{"element": "O", "count": 6, "mean_charge": -1.61, "in_the_perfect_crystal": -1.74}]}, "+1": {"guest": 2.06, "atom_that_it_replaces": 1.74, "nearest_neighbours": [{"element": "O", "count": 6, "mean_charge": -1.66, "in_the_perfect_crystal": -1.74}]}, "0": {"guest": 1.49, "atom_that_it_replaces": 1.74, "nearest_neighbours": [{"element": "O", "count": 6, "mean_charge": -1.7, "in_the_perfect_crystal": -1.74}]}}}, "second_code": {"method": "Our DFT code repeated the stable states in r²SCAN as single points on VASP's structures and spins, with its own PAW files and its own energies of the elements. It then searched each for a lower electronic state, with the spin free and the atoms held. The structures, the band edges, any change in a larger supercell and any hydrogen-like estimate are taken from the first calculation, so those aren't checked.", "levels_above_valence_band": {"(+2/+1)": {"VASP_eV": 4.95, "dft_eV": 4.99, "difference_as_percent_of_the_gap": 0.6}, "(+1/0)": {"VASP_eV": 5.89, "dft_eV": 5.91, "difference_as_percent_of_the_gap": 0.4}}, "formation_energy_from_the_elements_in_mid_gap": {"VASP_eV": -0.22, "dft_eV": -0.32, "difference_as_percent": -48.8}, "search_by_charge": {"+2": "It found no state more than 0.05 eV lower.", "+1": "It found no state more than 0.05 eV lower.", "0": "It found no state more than 0.05 eV lower."}}, "g0w0": {"method": "Our DFT code ran G₀W₀ from r²SCAN, without spin–orbit coupling, on the host's own cell, with a k-mesh of 5×5×5, and on the defect's closed shells, with the supercell's 78 sites and one k-point. A closed shell's quasiparticle gives the level with the atoms held, and our own code corrects that for the cell's size, taking its charge as a point. VASP's energy of the relaxation that follows is added where an electron leaves, and subtracted where one arrives. A level that takes several electrons at once is the mean of its steps. These levels weren't converged in the cell's size or checked against measurements, and a d or f level can depend strongly on the functional from which G₀W₀ starts.", "host's_gap_eV": 8.15, "levels": {"(+2/+1)": {"r²SCAN's_level_as_percent_of_HSE06's_gap": 76, "G₀W₀'s_level_above_its_valence_band_eV": 5.56, "as_percent_of_its_gap": 68, "steps": [{"from_charge": 2, "to_charge": 1, "G₀W₀'s_level_with_the_atoms_held_eV": 6.83, "r²SCAN's_relaxation_energy_eV": 1.32, "change_in_a_larger_supercell_eV": 0.05}]}}}}, "HSE06": {"method": {"name": "HSE06 supercell at one k-point, with the atoms relaxed from where r²SCAN left them after a search in PBEsol, and corrected for its size, with r²SCAN's changes of energy in a larger supercell of 160 atoms", "program": "Our DFT code, after the semilocal runs in VASP 6.6.1, with our own scripts for the search, the relaxations and the size correction", "known_error": "As it's run here, against 33 measured levels of 4d and 5d metals on a site (21 in Si or Ge), this method was 0.12 eV off on average, or 10% of the gap (32% at worst), and mostly too high, where guessing mid-gap is 26% off. Any that it didn't find in the gap (6) count as at its edge. That passed our mark. The tests of the method as it's run here weren't blind: the calculation, and our rules for which values count, were refined after results on those cases had been seen, though nothing was fitted to them."}, "values": {"host_band_gap_eV": 6.54, "stable_charges": [2, 1, 0], "transition_levels": [{"charges": "+2/+1", "above_valence_band_eV": 4.89, "below_conduction_band_eV": 1.65}, {"charges": "+1/0", "above_valence_band_eV": 5.86, "below_conduction_band_eV": 0.68}], "capture_of_a_carrier": {"charge_before": 1, "captures": "hole", "zero_phonon_line_eV": 4.89, "relaxation_energy_eV": 1.24, "mean_phonon_energy_meV": 81, "huang_rhys_factor": 15.2, "classical_barrier_to_nonradiative_capture_eV": 2.69, "emission_peak_if_radiative_eV": 3.65, "emission_width_at_300_K_eV": 0.78}}}, "DD-RSH-CAM": {"method": {"name": "DD-RSH-CAM supercell at one k-point, with the atoms relaxed from where r²SCAN left them after a search in PBEsol, and corrected for its size, with r²SCAN's changes of energy in a larger supercell of 160 atoms", "program": "Our DFT code, after the semilocal runs in VASP 6.6.1, with our own scripts for the search, the relaxations and the size correction", "known_error": "As it's run here, against 31 measured levels of 4d and 5d metals on a site (21 in Si or Ge), this method was 0.17 eV off on average, or 13% of the gap (32% at worst), and mostly too high, where guessing mid-gap is 25% off. Any that it didn't find in the gap (6) count as at its edge. That passed our mark. It gave no value for 2 more. The tests of the method as it's run here weren't blind: the calculation, and our rules for which values count, were refined after results on those cases had been seen, though nothing was fitted to them."}, "values": {"host_band_gap_eV": 8.53, "stable_charges": [2, 1, 0, -1], "transition_levels": [{"charges": "+2/+1", "above_valence_band_eV": 6.24, "below_conduction_band_eV": 2.28}, {"charges": "+1/0", "above_valence_band_eV": 7.27, "below_conduction_band_eV": 1.26}, {"charges": "0/-1", "above_valence_band_eV": 8.18, "below_conduction_band_eV": 0.35}], "capture_of_a_carrier": {"charge_before": 1, "captures": "hole", "zero_phonon_line_eV": 6.24, "relaxation_energy_eV": 1.35, "mean_phonon_energy_meV": 83, "huang_rhys_factor": 16.3, "classical_barrier_to_nonradiative_capture_eV": 4.46, "emission_peak_if_radiative_eV": 4.9, "emission_width_at_300_K_eV": 0.82}}}}, "formation_energy_from_the_elements_in_mid_gap": {"about": "The guest comes from its element at 0 K, and any atom that it replaces returns to its own, so no compound limits their chemical potentials. The Fermi level is in the middle of HSE06's gap, and each method has its own lowest charge there. The elements have r²SCAN's structures and magnetic orders in each method, but for weak moments and moves worth under 0.05 eV, and any change that r²SCAN found in a larger supercell is added in each. Unless it's noted otherwise, the r²SCAN and rev-vdW-DF2 values are VASP's, shifted by our DFT code's difference from it on single points in r²SCAN. The HSE06 value comes from the same code and supercells as its levels, with no dispersion forces. The rev-vdW-DF2 value comes from single points in VASP on r²SCAN's structures and spins, at each charge within 0.5 eV of the lowest in r²SCAN. HSE06's and rev-vdW-DF2's formation energies haven't been checked against measurements. HSE06's value rests on elemental Zr, and a hybrid is poorly suited to a metal with partly filled d bands.", "r²SCAN": {"program": "VASP, shifted towards our DFT code", "charge": 2, "energy_eV": -0.32}, "HSE06": {"program": "our DFT code", "charge": 2, "energy_eV": -0.43, "by_charge_with_fermi_level_at_valence_band_top_eV": {"+2": -6.97, "+1": -2.08, "0": 3.78}}, "rev-vdW-DF2": {"program": "VASP, shifted towards our DFT code", "charge": 2, "energy_eV": -0.11}, "agreement": {"on_the_sign": "they agree", "spread_eV": 0.32, "spread_as_percent_of_the_mean_size": 112}}, "explaining_quantities": {"about": "These are for the first supercell, and the charges that came out stable, except those whose energy is only an estimate. Each functional relaxes from the last one's structure, and stops once it's predicted to gain under 8 meV more (16 in r²SCAN, after its first step), so distances may be a few hundredths of an Å off its own minimum, or still the last one's. One k-point can split bonds that should be equal, by as much as 6% for a soft centre in a narrow gap, and so a splitting of that size doesn't show a real distortion. A guest's move off its site may be false too. Orbitals are Kohn–Sham ones at the supercell's one k-point, which misses the band edges, and count from that functional's own valence-band top with no correction for the cell's charge, so they aren't transition levels. The nearest atoms needn't all be bonded.", "host_band_edges_on_r²SCAN's_structure_with_the_mean_potentials_aligned": {"r²SCAN": {"valence_band_top_eV": 0.0, "conduction_band_bottom_eV": 5.66}, "HSE06": {"valence_band_top_eV": -0.84, "conduction_band_bottom_eV": 5.7}}, "host_static_permittivity_in_r²SCAN_principal_values": [9.8, 9.8, 9.8], "r²SCAN": {"moments_and_shares": "within VASP's atomic spheres", "nearest_atoms_of_the_replaced_atom_Å": {"O": [2.1, 2.1, 2.1, 2.1, 2.1, 2.1]}, "by_charge": {"+2": {"no_atom_moved_in_this_functional": true, "nearest_atoms_Å": {"O": [2.09, 2.09, 2.09, 2.09, 2.09, 2.09]}, "guest_off_its_site_Å": 0.0, "largest_move_of_a_host_atom_Å": 0.09, "the_cell's_moment_μB": 0, "highest_filled_orbital": {"eV": -0.31, "percent_on_the_guest": 0}, "lowest_empty_orbital": {"eV": 4.9, "percent_on_the_guest": 82}}, "+1": {"nearest_atoms_Å": {"O": [2.13, 2.13, 2.2, 2.2, 2.2, 2.2]}, "guest_off_its_site_Å": 0.0, "largest_move_of_a_host_atom_Å": 0.1, "the_cell's_moment_μB": 1, "moment_on_the_guest_μB": 0.69, "highest_filled_orbital": {"eV": 4.44, "percent_on_the_guest": 82}, "lowest_empty_orbital": {"eV": 5.3, "percent_on_the_guest": 82}}, "0": {"nearest_atoms_Å": {"O": [2.23, 2.23, 2.23, 2.23, 2.28, 2.28]}, "guest_off_its_site_Å": 0.0, "largest_move_of_a_host_atom_Å": 0.18, "the_cell's_moment_μB": 2, "moment_on_the_guest_μB": 1.27, "highest_filled_orbital": {"eV": 4.98, "percent_on_the_guest": 81}, "lowest_empty_orbital": {"eV": 5.77, "percent_on_the_guest": 81}}}}, "HSE06": {"moments_and_shares": "Hirshfeld's and Voronoi's, in our DFT code", "nearest_atoms_of_the_replaced_atom_Å": {"O": [2.1, 2.1, 2.1, 2.1, 2.1, 2.1]}, "by_charge": {"+2": {"nearest_atoms_Å": {"O": [2.08, 2.08, 2.08, 2.08, 2.08, 2.08]}, "guest_off_its_site_Å": 0.0, "largest_move_of_a_host_atom_Å": 0.09, "the_cell's_moment_μB": 0, "highest_filled_orbital": {"eV": -0.32, "percent_on_the_guest": 0}, "lowest_empty_orbital": {"eV": 6.21, "percent_on_the_guest": 59}}, "+1": {"nearest_atoms_Å": {"O": [2.1, 2.1, 2.18, 2.18, 2.18, 2.18]}, "guest_off_its_site_Å": 0.0, "largest_move_of_a_host_atom_Å": 0.08, "the_cell's_moment_μB": 1, "moment_on_the_guest_μB": 0.68, "highest_filled_orbital": {"eV": 4.78, "percent_on_the_guest": 61}, "lowest_empty_orbital": {"eV": 6.73, "percent_on_the_guest": 58}}, "0": {"nearest_atoms_Å": {"O": [2.21, 2.21, 2.21, 2.21, 2.27, 2.27]}, "guest_off_its_site_Å": 0.0, "largest_move_of_a_host_atom_Å": 0.17, "the_cell's_moment_μB": 2, "moment_on_the_guest_μB": 1.29, "highest_filled_orbital": {"eV": 5.41, "percent_on_the_guest": 59}, "lowest_empty_orbital": {"eV": 7.2, "percent_on_the_guest": 56}}}}, "DD-RSH-CAM": {"moments_and_shares": "Hirshfeld's and Voronoi's, in our DFT code", "nearest_atoms_of_the_replaced_atom_Å": {"O": [2.1, 2.1, 2.1, 2.1, 2.1, 2.1]}, "by_charge": {"+2": {"nearest_atoms_Å": {"O": [2.08, 2.08, 2.08, 2.08, 2.08, 2.08]}, "guest_off_its_site_Å": 0.0, "largest_move_of_a_host_atom_Å": 0.09, "the_cell's_moment_μB": 0, "highest_filled_orbital": {"eV": -0.34, "percent_on_the_guest": 0}, "lowest_empty_orbital": {"eV": 8.55, "percent_on_the_guest": 59}}, "+1": {"nearest_atoms_Å": {"O": [2.1, 2.1, 2.18, 2.18, 2.18, 2.18]}, "guest_off_its_site_Å": 0.0, "largest_move_of_a_host_atom_Å": 0.08, "the_cell's_moment_μB": 1, "moment_on_the_guest_μB": 0.69, "highest_filled_orbital": {"eV": 5.14, "percent_on_the_guest": 63}, "lowest_empty_orbital": {"eV": 9.09, "percent_on_the_guest": 57}}, "0": {"nearest_atoms_Å": {"O": [2.21, 2.21, 2.21, 2.21, 2.27, 2.27]}, "guest_off_its_site_Å": 0.0, "largest_move_of_a_host_atom_Å": 0.17, "the_cell's_moment_μB": 2, "moment_on_the_guest_μB": 1.32, "highest_filled_orbital": {"eV": 5.87, "percent_on_the_guest": 61}, "lowest_empty_orbital": {"eV": 9.25, "percent_on_the_guest": 1}}, "-1": {"nearest_atoms_Å": {"O": [2.3, 2.3, 2.3, 2.3, 2.3, 2.3]}, "guest_off_its_site_Å": 0.0, "largest_move_of_a_host_atom_Å": 0.2, "the_cell's_moment_μB": 3, "moment_on_the_guest_μB": 1.87, "highest_filled_orbital": {"eV": 6.49, "percent_on_the_guest": 58}, "lowest_empty_orbital": {"eV": 9.28, "percent_on_the_guest": 2}}}}}, "structure": {"host": {"relaxed_in": "r²SCAN", "relaxed_by": "our DFT code", "cell": {"a": 4.204}, "sites": [["Mg", "4a", 0, 0, 0], ["O", "4b", 0.5, 0.5, 0.5]], "starting_structure": "a measured one from the Crystallography Open Database"}, "defect_in_r²SCAN": {"supercell_vectors_Å": [[-6.306, 4.204, 6.306], [-6.306, -6.306, 4.204], [6.306, 4.204, 6.306]], "the_16_nearest_atoms_from_the_guest_by_charge_Å": {"+2": [["O", 0.0, 0.0, 2.09], ["O", -2.09, 0.0, 0.0], ["O", 2.09, 0.0, 0.0], ["O", 0.0, -2.09, 0.0], ["O", 0.0, 0.0, -2.09], ["O", 0.0, 2.09, 0.0], ["Mg", 0.0, -2.16, 2.16], ["Mg", 2.16, -2.16, 0.0], ["Mg", -2.16, -2.16, 0.0], ["Mg", -2.16, 0.0, 2.16], ["Mg", 0.0, -2.16, -2.17], ["Mg", 2.17, 0.0, 2.16], ["Mg", 0.0, 2.16, 2.17], ["Mg", 0.0, 2.17, -2.16], ["Mg", -2.16, 0.0, -2.16], ["Mg", -2.16, 2.17, 0.0]], "+1": [["O", 0.0, 0.0, -2.13], ["O", 0.0, 0.0, 2.13], ["O", 0.0, 2.2, 0.0], ["O", 0.0, -2.2, 0.0], ["O", -2.2, 0.0, 0.0], ["O", 2.2, 0.0, 0.0], ["Mg", 2.14, 2.14, 0.0], ["Mg", 2.14, -2.14, 0.0], ["Mg", -2.14, 2.14, 0.0], ["Mg", -2.14, -2.14, 0.0], ["Mg", 0.0, 2.17, -2.14], ["Mg", 0.0, -2.16, -2.14], ["Mg", 0.0, 2.16, 2.14], ["Mg", 0.0, -2.17, 2.14], ["Mg", 2.17, 0.0, -2.14], ["Mg", -2.17, 0.0, 2.14]], "0": [["O", -2.23, 0.0, 0.0], ["O", 2.23, 0.0, 0.0], ["O", 0.0, 0.03, -2.23], ["O", 0.0, -0.03, 2.23], ["O", 0.0, 2.28, -0.03], ["O", 0.0, -2.28, 0.03], ["Mg", 0.0, -2.12, -2.1], ["Mg", 0.0, 2.11, 2.1], ["Mg", 2.11, 2.13, 0.0], ["Mg", -2.11, -2.13, 0.0], ["Mg", 2.11, -2.13, 0.0], ["Mg", -2.11, 2.13, 0.0], ["Mg", 0.0, 2.14, -2.12], ["Mg", 0.0, -2.14, 2.12], ["Mg", -2.14, 0.0, -2.14], ["Mg", 2.14, 0.0, 2.14]]}}}, "notes": {"on all the methods": ["Charges from +2 to −2 were calculated, in a supercell of 78 atoms whose images lie 9.9 Å apart. There, at one mean-value k-point, away from Γ, VASP relaxed 34 defect structures with PBEsol, and then, with r²SCAN, the best at each charge that the defect held. A relaxation stops, often at its first step in the second functional, once it is predicted to gain under 4 meV more in the first or 8 meV in the second (16 after its first step), and that gain is counted. One that runs out of steps may have up to 50 meV left. The size correction (after Kumagai and Oba) uses a static permittivity of 9.8. Of the structures in PBEsol, 16 began from random distortions, at charges of +2, +1, 0 and −1. Where PBEsol left other forms near the best there, the lowest few were relaxed in r²SCAN too. That stage found no clearly lower state that is counted.", "Only the nearest neighbours are listed, so longer bonds may be left out.", "Every value leaves out spin–orbit coupling, which in r²SCAN hardly changes the host's gap.", "The host was relaxed with its symmetry kept. On a coarser k-mesh that both codes took, VASP's gap with the supercell's PAW files differs from our DFT code's in HSE06 by −0.033 eV (−0.5%), and in DD-RSH-CAM by −0.105 eV (−1.2%). The conduction-band bottom is set by our DFT code's gap, so depths below it from VASP's cells would change by as much against VASP's own.", "DD-RSH-CAM's share of exact exchange comes from the electronic permittivity in r²SCAN, and wasn't made self-consistent. Fitted to the screening in the random-phase approximation on r²SCAN's bands, its inverse range is 1.47 Å⁻¹.", "The search can still miss a lower structure. In 91 settled defects of a random sample, twelve further random starting structures at each charge that they held lowered the least energy at some Fermi level by over 0.1 eV in 11, in r²SCAN's first supercell. The median of those falls was 0.4 eV (17% of the gap), and the largest 1.9 eV. Counting unstable charges too, 27 of 424 states fell by over 0.1 eV. This record's values include no such further random structures.", "To scale any error here, 0.1 eV is 1.5% of this crystal's gap in HSE06. The tests and other runs of ours that the methods' notes cite mostly used earlier builds of the programs."], "on r²SCAN": ["Aligned by the mean electrostatic potential, HSE06's valence-band top lies 0.84 eV below r²SCAN's, and its conduction-band bottom 0.04 eV above r²SCAN's, whose gap is 5.66 eV with the supercell's settings. Unless it is said below, a deep level stays put while those edges move, so its depth changes by that edge's shift.", "With r²SCAN, VASP also relaxed the states that are stable or nearly so in a larger supercell, of 160 atoms whose images lie 12.6 Å apart, and corrected them likewise. That changed their energies by −0.09 eV at +2, −0.04 eV at +1, −0.02 eV at 0 and −0.03 eV at −1. The results include those changes, while the structures and the relaxation that follows a capture are the first cell's. Any other charge takes the change of the nearest one that was repeated. Counting from the valence-band top, the first cell alone gave (+2/+1) at 4.90 eV; (+1/0) at 5.87 eV.", "No negative state was found to be stable in the gap (though the crossing (0/−1) lies only 0.21 eV inside the conduction band).", "At a charge of +2, it has 6 O at 2.09 Å, where Mg had 6 O at 2.10 Å. At a charge of +1, with one unpaired electron and 85% of the atoms' spin on one Zr, it has 6 O at 2.13 to 2.20 Å, where Mg had 6 O at 2.10 Å. At a charge of 0, with two unpaired electrons and 87% of the atoms' spin on one Zr, it has 6 O at 2.23 to 2.28 Å, where Mg had 6 O at 2.10 Å.", "Of that relaxation, 0.47 eV is the correction for the cell's size, mostly for the ions' polarisation beyond it. The motion and its forces are only those within the cell. By the forces that set off that motion, the phonons' mean energy is 80 meV, and so the Huang–Rhys factor is 17. That makes the band 0.77 eV wide at half its height in the cold, and 0.80 eV at 300 K. The two states' parabolas cross 2.5 eV up, which is the classical barrier to capture without light. Any error in HSE06's gap passes into these energies. Stiff modes rule the phonons' mean energy, so the Huang–Rhys factor is a lower bound. This isn't the light of a transition within Zr's own d or f shells, which wasn't calculated. The hole is taken from its band's edge, though by this method it first traps itself in this crystal, by 0.33 eV, which would lower the zero-phonon line by as much. In our tests of an earlier version of this method in GaN, emission peaks were 0.15 to 0.9 eV too low, or 4 to 26% of its gap.", "Where Zr has a partly filled d or f shell, its levels are less sure, since r²SCAN misplaces such a shell.", "No formation energy is given at a charge of −2, where the spin that lay lowest in PBEsol had some of its charge in a band, so that the one that was kept may be an excited state.", "O₂ is taken as no richer than at 1000 K and 1 bar, and all else is at 0 K. With the Fermi level less than 3.49 eV above the valence-band top its energy is below zero, so it would form until it had pushed the Fermi level back.", "HSE06 often makes so wide a gap too narrow, by a few tenths of an eV or, in the widest, by over 2 eV, so levels may lie further from one edge or both than is given, and one just inside the true gap may be missed. The edges' error also passes into the formation energies of charged states, and of those with a shallow or localised carrier.", "The chemical potentials rest on energies at 0 K in r²SCAN, by our DFT code, of the elements, the host and any competing phases, each relaxed within its symmetry and searched for lower magnetic states in small cells. Those phases were picked from lists of known and predicted crystals by earlier calculations and learned potentials' estimates, so one may have been missed. Unmeasured cells that seem to be only the host with a little of the guest weren't counted.", "The formation energy depends only on the difference between the two chemical potentials, and other pairs may give the same."], "on HSE06": ["Our DFT code then relaxed the perfect cell and six of the defect's structures in HSE06, on the same lattice. The perfect cell's atoms hardly moved. The valence-band top is the perfect cell's highest level, moved by HSE06's step from its k-point to the true top, and the gap of 6.5 eV is HSE06's by our DFT code.", "At each structure's end our DFT code searched for a lower electronic state, with the net spin free. The atoms were held in that search, so it can miss a state that is lower only once they have moved. At a charge of −2 it found a state 0.62 eV lower, with a net moment of 2.0 μB, which isn't counted, since a carrier is in a band or a wide orbital there, which gains too much by exchange with itself in so small a cell.", "With r²SCAN, VASP also relaxed the states that are stable or nearly so in a larger supercell, of 160 atoms whose images lie 12.6 Å apart, and corrected them likewise. That changed their energies by −0.09 eV at +2, −0.04 eV at +1, −0.02 eV at 0 and −0.03 eV at −1. HSE06 wasn't run in that cell, and its energies at those charges are given the same changes. Any other charge takes the change of the nearest one that was repeated.", "As the Fermi level rises through the gap, the defect's charge goes from +2 to +1, then 0. (+2/+1) lies 4.89 eV above the valence-band top and 1.65 eV below the conduction-band bottom. (+1/0) lies 5.86 eV above the valence-band top and 0.68 eV below the conduction-band bottom. No negative state was found to be stable in the gap (though the crossing (0/−1) lies only 0.19 eV inside the conduction band).", "At a charge of +2, it has 6 O at 2.08 Å, where Mg had 6 O at 2.10 Å. At a charge of +1, with one unpaired electron and 68% of the atoms' spin on one Zr, it has 6 O at 2.10 to 2.18 Å, where Mg had 6 O at 2.10 Å. At a charge of 0, with two unpaired electrons and 64% of the atoms' spin on one Zr, it has 6 O at 2.21 to 2.27 Å, where Mg had 6 O at 2.10 Å.", "The defect's own relaxation in HSE06 gained 0.01 eV at +2, 0.03 eV at +1, 0.03 eV at 0, 0.02 eV at −1 and 0.01 eV at −2.", "At a charge of +1 the defect can capture a hole from the valence-band top, which frees 4.89 eV. The atoms then move, by 1.0 amu^½ Å in mass-weighted distance, and give 1.24 eV to phonons, so the emission peaks at 3.65 eV. Of that relaxation, 0.49 eV is the correction for the cell's size, mostly for the ions' polarisation beyond it. The motion and its forces are only those within the cell. By the forces that set off that motion, the phonons' mean energy is 81 meV, and so the Huang–Rhys factor is 15. That makes the band 0.75 eV wide at half its height in the cold, and 0.78 eV at 300 K. The two states' parabolas cross 2.7 eV up, which is the classical barrier to capture without light. Any error in HSE06's gap passes into these energies. Stiff modes rule the phonons' mean energy, so the Huang–Rhys factor is a lower bound. This isn't the light of a transition within Zr's own d or f shells, which wasn't calculated. This hybrid's light, as it's calculated here, wasn't checked against measurement.", "Where Zr has a partly filled d or f shell, its levels are less sure, since its starting structures and spins come from semilocal functionals, and a hybrid too can misplace such a shell.", "HSE06 often makes so wide a gap too narrow, by a few tenths of an eV or, in the widest, by over 2 eV, so levels may lie further from one edge or both than is given, and one just inside the true gap may be missed."], "on DD-RSH-CAM": ["Our DFT code then relaxed the perfect cell and six of the defect's structures in DD-RSH-CAM, on the same lattice. The perfect cell's atoms hardly moved. The valence-band top is the perfect cell's highest level, moved by DD-RSH-CAM's step from its k-point to the true top, and the gap of 8.5 eV is DD-RSH-CAM's by our DFT code. DD-RSH-CAM's share of exact exchange falls from 100% at short range to 33% at long range, which is the inverse of the crystal's electronic permittivity, and is half way between at 0.3 Å.", "At each structure's end our DFT code searched for a lower electronic state, with the net spin free. The atoms were held in that search, so it can miss a state that is lower only once they have moved. At a charge of −2 it found a state 0.72 eV lower, with a net moment of 2.0 μB, which isn't counted, since a carrier is in a band or a wide orbital there, which gains too much by exchange with itself in so small a cell.", "With r²SCAN, VASP also relaxed the states that are stable or nearly so in a larger supercell, of 160 atoms whose images lie 12.6 Å apart, and corrected them likewise. That changed their energies by −0.09 eV at +2, −0.04 eV at +1, −0.02 eV at 0 and −0.03 eV at −1. DD-RSH-CAM wasn't run in that cell, and its energies at those charges are given the same changes. Any other charge takes the change of the nearest one that was repeated.", "As the Fermi level rises through the gap, the defect's charge goes from +2 to +1, then 0, then −1. (+2/+1) lies 6.24 eV above the valence-band top and 2.28 eV below the conduction-band bottom. (+1/0) lies 7.27 eV above the valence-band top and 1.26 eV below the conduction-band bottom. (0/−1) lies 8.18 eV above the valence-band top and 0.35 eV below the conduction-band bottom.", "That puts (+2/+1) 1.59 eV and (+1/0) 0.65 eV below HSE06's conduction-band bottom.", "At a charge of +2, it has 6 O at 2.08 Å, where Mg had 6 O at 2.10 Å. At a charge of +1, with one unpaired electron and 69% of the atoms' spin on one Zr, it has 6 O at 2.10 to 2.18 Å, where Mg had 6 O at 2.10 Å. At a charge of 0, with two unpaired electrons and 66% of the atoms' spin on one Zr, it has 6 O at 2.21 to 2.27 Å, where Mg had 6 O at 2.10 Å. At a charge of −1, with three unpaired electrons and 62% of the atoms' spin on one Zr, it has 6 O at 2.30 Å, where Mg had 6 O at 2.10 Å.", "The defect's own relaxation in DD-RSH-CAM gained 0.02 eV at +2, 0.05 eV at +1, 0.04 eV at 0, 0.03 eV at −1 and 0.04 eV at −2.", "At a charge of +1 the defect can capture a hole from the valence-band top, which frees 6.24 eV. The atoms then move, by 1.1 amu^½ Å in mass-weighted distance, and give 1.35 eV to phonons, so the emission peaks at 4.90 eV. Of that relaxation, 0.51 eV is the correction for the cell's size, mostly for the ions' polarisation beyond it. The motion and its forces are only those within the cell. By the forces that set off that motion, the phonons' mean energy is 83 meV, and so the Huang–Rhys factor is 16. That makes the band 0.79 eV wide at half its height in the cold, and 0.82 eV at 300 K. The two states' parabolas cross 4.5 eV up, which is the classical barrier to capture without light. Any error in DD-RSH-CAM's gap passes into these energies. Stiff modes rule the phonons' mean energy, so the Huang–Rhys factor is a lower bound. This isn't the light of a transition within Zr's own d or f shells, which wasn't calculated. This hybrid's light, as it's calculated here, wasn't checked against measurement.", "Where Zr has a partly filled d or f shell, its levels are less sure, since its starting structures and spins come from semilocal functionals, and a hybrid too can misplace such a shell.", "In our tests on oxides of Zn, Cd or main-group metals, DD-RSH-CAM's gap was usually wider than the measured one, in nine of them by 0.7 eV on average. So this gap may be too wide, and levels may lie nearer one edge or both than is given."]}, "run_times": ["HSE06 single point, with a search for lower states, in our DFT code, 2 runs (78 atoms): 170 to 239 s each on 8 vCPUs (AMD EPYC, Intel Xeon).", "HSE06 relaxation, with a search for lower states, in our DFT code (78 atoms): 87 s on 8 vCPUs (AMD EPYC).", "HSE06 band edges of the host in our DFT code (2 atoms): 5 s on 16 vCPUs (AMD EPYC).", "HSE06 relaxation, with a search for lower states, in our DFT code, 6 runs (78 atoms): 15 to 31 s each on one H200.", "DD-RSH-CAM single point, with a search for lower states, in our DFT code, 2 runs (78 atoms): 180 to 275 s each on 8 vCPUs (AMD EPYC).", "DD-RSH-CAM relaxation, with a search for lower states, in our DFT code (78 atoms): 150 s on 8 vCPUs (AMD EPYC).", "DD-RSH-CAM band edges of the host in our DFT code (2 atoms): 6 s on 16 vCPUs (AMD EPYC).", "DD-RSH-CAM relaxation, with a search for lower states, in our DFT code, 6 runs (78 atoms): 37 to 62 s each on one H200.", "HSE06 single point of a reference in our DFT code, 2 runs (2 atoms): 24 to 41 s each on 8 vCPUs (AMD EPYC).", "r²SCAN single point, with a search for lower states, in our DFT code, 4 runs (78 atoms): 38 to 121 s each on 8 vCPUs (AMD EPYC, Intel Xeon).", "r²SCAN single point of a reference in our DFT code, 2 runs (2 atoms): 4 to 8 s each on 8 vCPUs (AMD EPYC).", "G₀W₀ of the host in our DFT code (2 atoms): 4 s on 32 vCPUs (AMD EPYC).", "G₀W₀ of a doped supercell in our DFT code (78 atoms): 32 s on 16 vCPUs (AMD EPYC)."]}